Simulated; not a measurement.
{"formula": "TlIn2UI6", "space_group": "R3", "property": "refractive index and optical absorption", "method": {"name": "r²SCAN+U by independent particles, moved to HSE06's gap, without excitons, local fields, phonons or spin–orbit coupling", "program": "dft", "known_error": "We have no test on magnets, and in our tests on 54 other crystals with direct gaps over 1.2 eV, it missed the refractive index measured below the gap by 3% on average."}, "notes": ["Spin–orbit coupling, which is left out, splits a partly filled f shell, and may change the gap and this spectrum markedly.", "The onsets share the error of HSE06's gap. We have no test on such magnets, and in our tests on four magnetic dioxides of actinides HSE06 missed the measured gap by 0.3 eV on average.", "Coordinates of k are in the reciprocal axes of the conventional cell.", "The remaining notes are on the crystal's structure and ground state.", "The ground state's moments on uranium are the spins alone, without the orbital moments that spin–orbit coupling brings. The real moments on uranium, and their order, may be quite different, or they may vanish.", "In our tests on UO₂, CeO₂ and CeF₃, the gap in r²SCAN+U was about 1 to 3 eV too narrow (against the measured gaps in Chen and Kaltsoyannis, J. Phys. Chem. C 126, 11426, 2022; Lukens et al., Chemical Science, 2023; and Itoh et al., Journal of Luminescence, 2009).", "With spin–orbit coupling a gap in r²SCAN+U is usually too narrow, so it needn't be nearer the real one than the gap without.", "r²SCAN+U can choose the wrong magnetic order, or give one to a crystal that really has none."], "caution": "The crystal's structure or ground state is in some doubt; see the notes after the results.", "values": {"refractive_index_at_long_wavelengths": 2.15, "electronic_permittivity": 4.6, "refractive_index_at_589_nm": 2.29, "refractive_index_at_589_nm_by_polarisation": {"across c": 2.31, "along c": 2.26}, "birefringence_at_long_wavelengths": 0.035, "birefringence_at_589_nm": 0.047, "abbe_number": 8.9, "onset_of_direct_absorption_at_1_per_μm_eV": 2.82, "onset_above_band_gap_eV": 0.14, "onset_of_direct_absorption_at_10_per_μm_eV": 3.03, "direct_absorption_at_589_nm_per_μm": 0, "efficiency_of_an_ideal_solar_cell_0.5_μm_thick_by_direct_absorption_percent": 6.2}, "structure": {"cell": {"a": 8.672, "c": 22.257}, "sites": [["Tl", "3a", 0, 0, 0], ["In", "3a", 0, 0, 0.1963], ["In", "3a", 0, 0, 0.7074], ["U", "3a", 0, 0, 0.5091], ["I", "9b", 0.0013, 0.2854, 0.5986], ["I", "9b", 0.0519, 0.7115, 0.1003]], "relaxed_in": "r²SCAN+U (U = 1 eV on uranium)", "starting_structure": "a calculated one from the Alexandria database"}, "ground_state": {"method": "r²SCAN+U", "program": "dft", "energy_above_hull_meV_per_atom": 38, "magnetic_order": "ferromagnetic", "kind_of_order_is_decided_in_this_method": false}, "notes_on_the_results": {"notes": ["Every transition is moved up by 0.54 eV, which makes the least direct gap 2.81 eV, as in HSE06. The band gap in HSE06 is 2.68 eV, and without phonons nothing is absorbed between the two.", "The transition across r²SCAN+U's least direct gap, at the zone-boundary point k = (0.5, 0, 0.5), is weak: its Kane energy 2|p|²/m is 0.29 eV, as a mean over polarisations (0.16 across c and 0.53 along c). That is summed over the 3 transitions within about 0.03 eV of the lowest. The first transition at that point whose mean Kane energy is 1 eV or more lies 1.50 eV higher.", "The polarisations' onsets lie close together: their spread, from where one reaches 1 per μm to where all do, is 0.02 eV.", "Up to 10 eV, the mean ε₂, smoothed by 0.1 eV, has peaks of 1.4 at 3.1 eV and 9.1 at 5.3 eV.", "Sunlight (AM1.5G) offers 4.2 mA/cm² above the band gap of 2.68 eV, of which a film 500 nm thick on a mirror, with no reflection at its front, absorbs 2.9 by direct transitions. With only the radiative loss of a perfect absorber with that gap, a film's efficiency would be 6.2%.", "In a magnet one shift for all transitions is crude, and those within an ion's own shell, which colour many such crystals, are missing. With Tl and uranium, spin–orbit coupling could lower the edge by anything from almost nothing to about 1.2 eV, and no value from this spectrum is corrected for that. If p, d or f levels of Tl, uranium and I form a band edge, spin–orbit coupling mixes them, which can brighten a weak or forbidden transition, though not one that parity forbids. r²SCAN+U misplaces the f levels of uranium, so the transitions from or to them are unreliable.", "The remaining notes are on the crystal's structure and ground state.", "The magnetic order is undecided, since the lowest states are too close to rank with confidence. The spins lie 8.7 Å or more apart and hardly couple, so they would be paramagnetic at all but the lowest temperatures.", "The gap depends on the order: in r²SCAN+U and on the same k-points, another state, with opposed spins and no net moment, has a gap that is 0.14 eV wider."]}, "run_times": {"this_property": ["HSE06 single point with band energies, 2 runs (10 atoms, 16 k-points, bands at 2 k-points, spin-polarised): 8.7 to 12 min each on 16 vCPUs (Intel Xeon).", "PBEsol+U single point, 2 runs (10 atoms, 9 k-points, spin-polarised): 20 to 28 s each on 4 vCPUs (Intel Xeon).", "PBEsol+U search for the lowest filling of the orbitals (10 atoms, 9 k-points, spin-polarised, light settings): 3.2 min on 4 vCPUs (Intel Xeon).", "r²SCAN+U single point with independent-particle optics, 2 runs (10 atoms, 128 k-points, spin-polarised): 2.5 min (1 k-point for the optics, 37 empty bands) and 25 min (91 empty bands, k·p interpolation between the k-points) on 16 vCPUs (Intel Xeon).", "Together these used 13 vCPU-hours."]}}